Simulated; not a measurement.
{"title": "H• breaking the Si–Ge back bond of (*Ge)(*Si)SiH₂, from the Si side, on Si₀.₅Ge₀.₅(100)-(2×1), with one H on each dimer atom (after 1 H₂), at site 2", "sort": "a radical's attack on a back bond", "process": "chemical etching, by neutral molecules or atoms in a vacuum, with no ions, light or solvent", "equation": "(*Ge)(*Si)SiH₂ + H(g) → (*Si)SiH₃ + *Ge•", "notation": "A star marks an atom that is bound to the rest of the solid, a dot a dangling bond, and (g) one molecule or atom in the gas.", "surface": "Si₀.₅Ge₀.₅(100)-(2×1), with one H on each dimer atom. The surface had already been through (*Ge)(*GeH)(*Si)SiH + H₂(g) → (*Ge)(*Si)SiH₂ + *GeH₂. Each earlier step gave the lowest such product that a search found, whatever its barrier.", "molecules": ["H, hydrogen atom"], "series": [{"series": "A radical breaks one of a surface atom's bonds (the etchant: H; the surface: Si₀.₅Ge₀.₅(100)-(2×1), with one H on each dimer atom; the site: 2; the atom's end groups: H₂; the atom's bonds to the solid: 2; the atom that the radical attacks: the reacting one; the earlier steps: 1 × H₂; the kind of bond: one to the solid)", "what_changes": "the bond", "here": "to *Ge (a back bond)"}, {"series": "A radical breaks one of a surface atom's bonds (the etchant: H; the atom's end groups: H₂; the atom's bonds to the solid: 2; the atom that the radical attacks: the reacting one; the earlier steps: 1 × H₂; the kind of bond: one to the solid)", "what_changes": "the surface and its site, and where an atom has unlike bonds the one that breaks", "here": "Si₀.₅Ge₀.₅(100)-(2×1), with one H on each dimer atom; site 2; (*Ge)(*Si)SiH₂; bond to *Ge (a back bond)"}, {"series": "A radical breaks one of a surface atom's bonds (the etchant: H; the surface: Si₀.₅Ge₀.₅(100)-(2×1), with one H on each dimer atom; the site: 2; the atom's end groups at first: H; the atom that the radical attacks: the reacting one; the kind of bond: one to the solid; the earlier steps' gas: H₂)", "what_changes": "the number of earlier steps on that atom, and where an atom has unlike bonds the one that breaks", "here": "1, (*Ge)(*Si)SiH₂, bond to *Ge (a back bond)"}], "method": {"slab": "The slab was cut from the bulk crystal, with 7 atomic layers and an H-capped back. The lowest 2 layers and their H are held. For this record DFT relaxed all but the 32 held atoms of the slab's 82 (Ge₂₈Si₂₈H₂₆), in a periodic cell of 11.07 by 11.07 Å at 90° (1.22 nm²) that is 25 Å high.", "dft": "Plane-wave PAW DFT, with a cutoff of 510 eV (around which the plane waves fade out), a 2×2 mesh of k-points shifted from Γ by 0.5 and 0.5 of a step, Gaussian smearing of 0.01 eV and a dipole correction. Each gas is one molecule in a box, at the same cutoff. Structures were converged on r²SCAN+rVV10's own forces, to 0.03 eV/Å unless a doubt says otherwise, by our optimiser, in which a learned potential only chooses the next point. Each energy is then a single point with a search for lower electronic states, magnetic ones included. The values in HSE06-D3(BJ), rev-vdW-DF2 and RPBE are such single points on r²SCAN+rVV10's structures, and not those methods' own minima or saddles. RPBE has no dispersion term, so can put a state that dispersion binds, as it does a large adsorbed molecule, far too high.", "search": "Paths were searched with the potential PET-MAD (PET-MAD-S 1.6, learned from r²SCAN without spin), with D3(BJ) added. From 1 choice of reacting atoms it relaxed 80 poses with the bonds half made, tried to climb from 2 of them to saddles, and drove the bonds from 26 other starts, and found 3 paths, repeats included. The lowest paths, if any, were then tried in DFT. A lower path, or another reaction altogether, may exist. Any barrier between the gas and the path's start wasn't searched for in DFT. Beside those counts, a second search from 23 new starts, with another learned potential, offered DFT no further path. Paths that begin after some other reaction were refused. That was so for 1 of the first search's tries, so another reaction may come first. The lowest product was also sought by a second search, from new starts. Products with no other broken bond were also sought from every side of the bond. The searches for paths gave DFT none of this step. In a further try DFT led the etchant to the bond along 5 open lines, which PET-MAD had helped to choose. On a line, one of the etchant's atoms was held near points 0.2 Å apart while the rest relaxed roughly, and was then let go. Saddles were sought freely from the humps of any line that ended as asked. Of 5 starts, 3 gave the step's new bonds with no other change, and 2 took the etchant to another atom or bond. The path that is given came from that try.", "clusters": "A value “on a cluster” is the slab's in HSE06-D3(BJ), plus the named method's less HSE06-D3(BJ)'s on H15Ge4Si2, which is cut from each structure around the reacting atoms, with H on its 11 cut bonds. A gas is its own cluster. Those runs are the DFT code's, all-electron and scalar-relativistic, with the functionals in x2c-TZVPPall with added diffuse functions, and with no counterpoise correction. CCSD(T) is on restricted Hartree–Fock orbitals, with a frozen core and frozen natural orbitals, in x2c-TZVPPall, and MP2 adds the step to x2c-QZVPPall with diffuse functions, without extrapolating. Whatever the cluster leaves out, such as most of a molecule's binding by dispersion, stays the hybrid's. As a test of the cut, the change from r²SCAN+rVV10 to HSE06-D3(BJ) in the reaction energy differs by 0.01 eV between cluster and slab, or 0% of that value.", "zero_point_terms": "They are harmonic, from the vibrations of 10 atoms at and around the reacting bonds, with all the others held.", "warnings": "The optimiser's points go through the program's interface for dynamics, which can warn of a trajectory's energy whenever the search jumps to an unrelated structure. A real change of electronic state at a given structure shows against its single point, and is then listed as a doubt."}, "known_errors": ["For five abstractions of H from silanes and germane by H or Br atoms in the gas, whose measured activation energies are 0.03 to 0.22 eV, r²SCAN+rVV10 and HSE06-D3(BJ) gave no barrier, and CCSD(T) on r²SCAN+rVV10's paths was 67% too low, so all missed our mark. The highest step of one atom's removal didn't predict the measured activation energies of eight whole etches of Si and SiO₂, and missed our mark. Three of those, all by halogens or their atoms, had a stage for which no path to a stable product was found, and the other five were off by 0.8 eV on average (about 80%).", "In a random 44 steps with a whole barrier, a harder search from another seed moved that by a mean 0.04 eV (3%), and lowered no highest saddle by over 0.05 eV, but in two it found only a barrier 0.3 or 0.5 eV (5 or 48%) higher. Of eight with a partial or stray path, it lowered one by 1.05 eV (75% of those barriers' mean). Of 11 with no barrier, it gave a saddle in one. ", "Energies are electronic ones, extrapolated to no smearing, with no zero-point, thermal or entropy terms and no spin–orbit coupling. They hold for this slab and coverage, and the slab's size wasn't varied for this case.", "A surface that earlier steps prepared may not be in its lowest form. "], "doubts": ["Semilocal DFT spreads an unpaired electron too widely, which usually lowers a radical's barriers, and can remove them.", "The alloy is one random arrangement, with each layer half Ge and every dimer Si–Ge, whereas Ge gathers at a real face."], "reacting_bonds": {"mechanism_searched": "The radical binds to the reacting Si atom, and the bond parts. An attack on the bond's other atom is another step.", "site_and_mechanism": "directly", "bonds_to_form": ["Si49–H83"], "bonds_to_break": ["Si49–Ge41"]}, "outcome": "No barrier was found along this path. DFT followed it to the reacted state. It starts 0.06 eV below the reactants apart, with the gas's nearest atom 2.6 Å from one of the surface's. The etchant was led in along one line, and was let go 1.9 Å from the atom at which it was aimed. From any point to a later one the energy rose by no more than 0.01 eV. A free etchant may well be drawn to another atom first.", "values": [{"quantity": "barrier from the path's start to its end", "definition": "No saddle was found, in r²SCAN+rVV10. The other methods didn't test that.", "eV": {"r²SCAN+rVV10": 0.0}}, {"quantity": "reaction energy", "definition": "The energy of the path's end less that of the reactants apart. It's negative where the step releases energy. The product is the minimum in which this path ends, and may not be the lowest.", "eV": {"r²SCAN+rVV10": -1.18, "CCSD(T) on a cluster": -1.12, "HSE06-D3(BJ)": -1.1, "rev-vdW-DF2": -1.32, "RPBE": -1.1, "ωB97M-V on a cluster": -1.21}, "agreement": "The slab's 3 methods with dispersion agree on the sign, and span 0.22 eV, or 19% of r²SCAN+rVV10's value. RPBE, without dispersion, has the same sign as r²SCAN+rVV10.", "zero_point_term_to_add_eV": {"r²SCAN+rVV10": 0.2}}], "notes": ["A separate search over sites and conformers found no product of this equation alone that lies more than 0.05 eV below this path's."], "states": {"about": "All of these are r²SCAN+rVV10's, unless a key names another method. An atom's number is its place in the cell, and a bonded neighbour is any atom within about 1.3 times the sum of the covalent radii, which at a saddle can be a mere contact. Energies count from the surface before the step, with any arriving gas far away. Stiff vibrations are the harmonic ones above 1300 cm⁻¹, of the atoms around the reacting bonds alone. Bader's charges are left out where their basins were doubtful, and on a slab with covalent bonds between like atoms, where their signs can mislead. Löwdin's are on another scale, and are too positive by the electrons that their orbitals miss, as their mean shows. Atoms' moments are Hirshfeld's. A slab's gap and edges are those of the whole thin slab at its k-points, surface states and underside included, so they aren't the material's own. Those points omit Γ, so they can overstate even the slab's gap, and serve only to compare states. The dipole is the whole cell's, and is positive where its positive end is on top.", "in_order": [{"state": "the surface before the step", "is": "a minimum", "lengths_Å": {"Si49–Ge41": 2.39}, "stiff_vibrations_per_cm": [2060, 2161, 2195], "bonded_neighbours_Å": {"Ge41": "Si49 2.39, Ge36 2.43, Ge33 2.44, Ge56 2.45", "Si49": "H81 1.49, H73 1.49, Si42 2.35, Ge41 2.39"}, "loewdin_charges_e": {"Ge41": -0.02, "Si49": 0.29, "mean of all atoms": 0.03}, "gap_eV": {"r²SCAN+rVV10": 1.74, "HSE06-D3(BJ)": 2.14}, "band_edges_from_the_vacuum_eV": {"r²SCAN+rVV10": {"highest_filled": -5.07, "lowest_empty": -3.32}, "HSE06-D3(BJ)": {"highest_filled": -5.28, "lowest_empty": -3.14}}, "dipole_e_Å": 0.01}, {"state": "the arriving gas", "is": "an atom of H", "bonded_neighbours_Å": {"H83": "none"}, "loewdin_charges_e": {"H83": 0.0, "mean of all atoms": 0.0}, "moments_muB": {"molecule": 1.0, "H83": 1.0}}, {"state": "the path's start", "is": "no minimum, but the outer end of the line along which the etchant was led", "energy_eV": -0.06, "lengths_Å": {"Si49–H83": 3.26, "Si49–Ge41": 2.39}}, {"state": "the path's end", "is": "a minimum", "energy_eV": -1.18, "lengths_Å": {"Si49–H83": 1.5, "Si49–Ge41": 3.3}, "stiff_vibrations_per_cm": [2063, 2147, 2180, 2215], "bonded_neighbours_Å": {"Ge41": "Ge36 2.41, Ge56 2.44, Ge33 2.44", "Si49": "H81 1.48, H73 1.49, H83 1.50, Si42 2.36", "H83": "Si49 1.50"}, "loewdin_charges_e": {"Ge41": 0.0, "Si49": 0.39, "H83": -0.08, "mean of all atoms": 0.03}, "moments_muB": {"cell": 1.0, "Ge41": 0.46}, "gap_eV": {"r²SCAN+rVV10": 0.69, "HSE06-D3(BJ)": 1.02}, "dipole_e_Å": -0.02}]}, "structures": {"about": "Positions in Å of the reacting groups and the atoms that hold them, with the vacuum along +z. The minima and saddles are r²SCAN+rVV10's. The slab is periodic in its plane, so two bonded atoms may be printed a cell apart.", "the path's start": "Ge33 2.70 5.48 12.58; Ge36 5.58 2.82 12.43; Ge41 4.19 4.11 13.95; Si42 6.95 6.88 13.85; Si49 5.48 5.67 15.22; Ge56 3.26 2.19 15.15; H73 4.52 6.65 15.82; H81 6.19 5.00 16.35; H83 5.77 7.48 17.91", "the path's end": "Ge33 2.72 5.49 12.59; Ge36 5.58 2.78 12.40; Ge41 4.19 4.05 13.91; Si42 6.95 6.93 13.90; Si49 5.57 6.43 15.74; Ge56 3.27 2.16 15.15; H73 4.11 6.44 15.44; H81 5.92 5.22 16.53; H83 5.80 7.62 16.62"}, "run_times": ["search for the lowest product with the learned potential PET-MAD and D3(BJ), 2 runs (82 to 83 atoms): 158 to 168 s each on 16 vCPUs (AMD EPYC, Intel Xeon).", "r²SCAN+rVV10 relaxation, with the learned potential PET-MAD choosing the steps, 8 runs (80 to 83 atoms): 28 to 656 s each on 16 vCPUs (AMD EPYC, Intel Xeon).", "r²SCAN+rVV10 single point, with a search for lower electronic states, 12 runs (80 to 83 atoms): 54 to 320 s each on 16 vCPUs (AMD EPYC, Intel Xeon).", "r²SCAN+rVV10 relaxation of a molecule in the DFT code, with the learned potential PET-MAD choosing the steps, 2 runs (1 to 2 atoms): 10 to 36 s each on 8 vCPUs (AMD EPYC).", "r²SCAN+rVV10 single point of a molecule in the DFT code, with a search for lower electronic states, 2 runs (1 to 2 atoms): 17 to 39 s each on 8 vCPUs (AMD EPYC).", "relaxations with the learned potential PET-MAD and D3(BJ) (82 atoms): 154 s on 8 vCPUs (AMD EPYC).", "search for the step's paths with the learned potential PET-MAD and D3(BJ), 2 runs (83 atoms): 223 to 2,224 s each on 16 vCPUs (AMD EPYC, Intel Xeon).", "starts for a second search with the learned potential PET-MAD and D3(BJ), 2 runs (83 atoms): 82 to 212 s each on 8 vCPUs (AMD EPYC, Intel Xeon).", "searches for saddles and their ends with a learned potential, and not DFT, 2 runs (83 atoms): 13 to 53 s each on one shared H100.", "r²SCAN+rVV10 search for saddles and their ends in the DFT code, with the learned potential PET-MAD choosing the steps, 2 runs (83 atoms): 436 to 3,038 s each on 16 vCPUs (AMD EPYC).", "rev-vdW-DF2 single point of a molecule in the DFT code, with a search for lower electronic states (1 atoms): 11 s on 8 vCPUs (AMD EPYC).", "RPBE single point of a molecule in the DFT code, with a search for lower electronic states (1 atoms): 8 s on 8 vCPUs (AMD EPYC).", "HSE06-D3(BJ) single point of a molecule in the DFT code, with a search for lower electronic states (1 atoms): 8 s on 8 vCPUs (AMD EPYC).", "rev-vdW-DF2 single point, with a search for lower electronic states, 4 runs (82 to 83 atoms): 43 to 243 s each on 16 vCPUs (AMD EPYC, Intel Xeon).", "RPBE single point, with a search for lower electronic states, 4 runs (82 to 83 atoms): 64 to 156 s each on 16 vCPUs (AMD EPYC, Intel Xeon).", "HSE06-D3(BJ) single point, with a search for lower electronic states, 2 runs (82 to 83 atoms): 16 to 19 s each on one H200.", "r²SCAN+rVV10 force constants by finite differences in the DFT code, 5 runs (82 to 83 atoms): 479 to 4,788 s each on 16 vCPUs (AMD EPYC, Intel Xeon).", "r²SCAN+rVV10 force constants by finite differences in the DFT code (1 atoms): 29 s on 8 vCPUs (AMD EPYC).", "HSE06-D3(BJ) single point, with a search for lower electronic states, 2 runs (83 atoms): 360 to 1,034 s each on 16 vCPUs (AMD EPYC, Intel Xeon).", "single points of a molecule or a capped cluster in HSE06-D3(BJ), ωB97M-V, r²SCAN+rVV10, in a triple-zeta basis, in the DFT code, 5 runs (1 to 28 atoms): 4 to 150 s each on 8 vCPUs (AMD EPYC, Intel Xeon).", "search for open lines to the bond with the learned potential PET-MAD and D3(BJ) (83 atoms): 230 s on 16 vCPUs (Intel Xeon).", "r²SCAN+rVV10 search for a direct attack in the DFT code, with the learned potential PET-MAD choosing the steps, 5 runs (83 atoms): 589 to 1,782 s each on 16 vCPUs (AMD EPYC, Intel Xeon).", "first guesses at the step's saddles with the learned potential PET-MAD and D3(BJ) (83 atoms): 204 s on 16 vCPUs (AMD EPYC).", "relaxations with a learned potential, and not DFT (83 atoms): 29 s on one shared H100.", "checks of the proposed structures with the learned potential PET-MAD and D3(BJ) (83 atoms): 15 s on 8 vCPUs (Intel Xeon).", "search for an intact product with the learned potential PET-MAD and D3(BJ) (83 atoms): 242 s on 16 vCPUs (Intel Xeon).", "CCSD(T) of a molecule or a capped cluster in a triple-zeta basis, with MP2 in a quadruple-zeta one, in the DFT code, 2 runs (20 to 21 atoms): 197 to 587 s each on 16 vCPUs (AMD EPYC, Intel Xeon).", "CCSD(T) of a molecule or a capped cluster in a triple-zeta basis, with MP2 in a quadruple-zeta one, in the DFT code (1 atoms): 3 s on 8 vCPUs (AMD EPYC)."]}